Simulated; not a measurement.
{"formula": "Mg3PdSn", "space_group": "Pmma", "property": "Bader charges", "method": {"name": "r²SCAN, with Bader's analysis of the density", "program": "our DFT code", "known_error": "In our tests on over 100 crystals, our DFT code's and VASP's mean charges of an element differed by 0.01 e in the median, and by about 0.3 e at most, in perchlorates, where our DFT code's match a calculation with all the electrons."}, "notes": ["A Bader charge is not an oxidation state: in a salt it's usually smaller, and in an alloy it also counts how the atoms share the space.", "Our own script averages the atoms' charges, and gives any maximum of the density on a bond between two like atoms of a non-metal or metalloid to those atoms.", "Electrons between the atoms, as in an electride, count as an atom's unless the density has a maximum there.", "The values leave out spin–orbit coupling."], "values": {"mean_charges_e": {"Mg": 1.47, "Pd": -2.66, "Sn": -1.76}, "mean_basin_volumes_Å3": {"Mg": 7.6, "Pd": 38.2, "Sn": 42.0}}, "structure": {"cell": {"a": 8.779, "b": 3.063, "c": 7.669}, "sites": [["Mg", "2e", 0.25, 0, 0.0651], ["Mg", "4i", 0.046, 0, 0.7114], ["Pd", "2b", 0, 0.5, 0], ["Sn", "2f", 0.25, 0.5, 0.4464]], "relaxed_in": "r²SCAN", "starting_structure": "a calculated one from the Alexandria database"}, "ground_state": {"method": "r²SCAN", "program": "our DFT code", "energy_above_hull_meV_per_atom": 95, "magnetic_order": "none"}, "run_times": {"this_property": ["Our DFT code, r²SCAN single point with Bader charges (10 atoms, 440 k-points): 49 s on 4 vCPUs (Intel Xeon)."]}}